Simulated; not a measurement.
{"formula": "Fe6IrPt", "space_group": "P4/mmm", "property": "magnetic moments under pressure", "method": {"name": "r²SCAN, from cells of slightly less and more volume with the shape and atoms relaxed, at 0 K", "program": "dft", "known_error": "In our tests of r²SCAN on three strongly magnetic metals, the net moment's fall with pressure was within 12% of the measured one in two of them, but three times too small in YFe₂, and in 29 crystals whose d ln m/d ln V was 1 or more, another meta-GGA found no magnetic order in half, and typically differed by a factor of two in the rest."}, "notes": ["The values leave out spin–orbit coupling.", "The remaining notes are on the crystal's structure and ground state.", "r²SCAN puts the magnetic metals Cr, Fe and Co too low in energy beside many of their compounds, so one that has been made can seem unstable, most of all where that element is among its competing phases.", "The magnetic orders were compared without spin–orbit coupling, which is strong on Ir, and can change which is lowest.", "r²SCAN can give a metal moments that are too large, or that the real one lacks, and can choose the wrong order."], "values": {"log_moment_slope_with_log_volume": 0.37, "hydrostatic_bulk_modulus_GPa": 209}, "structure": {"cell": {"a": 5.902, "c": 2.958}, "sites": [["Fe", "2e", 0, 0.5, 0.5], ["Fe", "4j", 0.2481, 0.2481, 0], ["Ir", "1b", 0, 0, 0.5], ["Pt", "1d", 0.5, 0.5, 0.5]], "relaxed_in": "r²SCAN", "starting_structure": "a calculated one from the Alexandria database"}, "ground_state": {"method": "r²SCAN", "program": "dft", "energy_above_hull_meV_per_atom": 19, "magnetic_order": "ferromagnetic"}, "notes_on_the_results": {"notes": ["With 2% less and more volume (steps of 0.02 in ln V), and the shape and atoms relaxed, in the same magnetic order, the pressure changes by +4.39 and −3.95 GPa, which is a bulk modulus of 209 GPa. Each 1% of volume changes a by 0.33% and c by 0.33%.", "The integral of the spin density's size, which is 2.57 μB per atom, changes by −0.71% when squeezed and by +0.75% when stretched, so d ln m/d ln V is 0.37. The net moment changes by −0.090 and +0.102 μB per formula unit."]}, "run_times": {"this_property": ["r²SCAN relaxation in a fixed cell, 5 runs (8 atoms, 792 k-points, spin-polarised): from 10 s to 19 s (both of those: 1 step) on 16 vCPUs, summing to 67 s."]}}